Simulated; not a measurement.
{"material": "Fm-3m LaS(100) on Pm-3m NdB₆(111)", "family": "joints between two conductors", "design": {"substrate": "NdB6", "film": "LaS", "fit": 1}, "method": "One abrupt interface between two stoichiometric slabs in vacuum, at 0 K, with the film strained to the substrate. Indices are on the axes of each space group's standard setting. Each crystal was relaxed beforehand in r²SCAN+rVV10 in VASP. The learned potential PET-MAD ranked its faces and endings, and with D3 chose the arrangement, and but for magnetic metals and some other magnets set the film's thinning and inner displacements and each slab's far face, which DFT holds as they are. r²SCAN+rVV10 in our DFT code (PAW, 480 eV, dipole correction) relaxed up to 6 Å on each side of the interface, and the same atoms of each slab alone, for up to three pairs of endings. The values are those of the pair with the highest work of separation less the cost of its two cuts, which is the potential's less what the bare slabs gain in DFT.", "check_against_measurements": {"summary": "The works were compared with published values for 30 pairs. The 6 pairs of solid elements, whose values rest on estimated surface energies, were 0.27 J/m² off (root mean square), but the 24 of a metal on a carbide, nitride or boride, mostly measured as liquid drops and then raised by 28% (the median by which the solid metals' calculated surface energies exceed their liquids' measured surface tensions), were 1.3 J/m² too high on average, and their differences hardly beat predicting none (1.15 against 1.26 J/m²). The work functions of 41 faces, nearly all of elements, were 0.31 eV off, and 0.11 eV too low on average. Works between other compounds, and the distance, are unchecked. About a fifth of the library was added after this comparison: most of its magnets, ordered alloys and semimetals, every crystal of over 24 atoms, and those with Pr, Nd or a noble gas.", "properties": {"work of separation": {"bar": "missed, with an error in a change of 1.18 J/m², against a bar of 0.45 and 1.44 for predicting no change", "least_change_taken_as_resolved": "1.45 J/m²"}, "contact potential": {"bar": "missed, with an error in a change of 0.41 eV, against a bar of 0.30 and 0.82 for predicting no change", "least_change_taken_as_resolved": "0.45 eV"}}}, "warnings": ["The 4f electrons of Nd are held in the core, as for a trivalent atom, by pslibrary's PAW files with an added f projector that was set by agreement with VASP.", "Nothing tests how far the two crystals would react in time, or whether this interface could be grown. Other faces, endings or oxygen contents can give very different values."], "substrate": {"formula": "NdB6", "space_group": "Pm-3m", "lattice_lengths_A": [4.124, 4.124, 4.124], "face": "(111)", "cells_in_the_ending": 1, "outer_planes_before_relaxing": "B₃, Nd at 0.5 Å, B₃ at 1.0 Å, B₃ at 2.4 Å", "on_the_relaxed_bare_face": "each element's outermost atom lies at a depth of 0.0 Å for B and 0.5 Å for Nd", "bare_work_function_eV": 4.14}, "film": {"formula": "LaS", "space_group": "Fm-3m", "lattice_lengths_A": [5.866, 5.866, 5.866], "face": "(100)", "cells_in_the_ending": 1, "outer_planes_before_relaxing": "LaS, LaS at 2.9 Å", "on_the_relaxed_bare_face": "each element's outermost atom lies at a depth of 0.0 Å for S and 0.3 Å for La", "note": "The lattice lengths are the unstrained crystal's, and the bare levels the strained film's.", "bare_work_function_eV": 1.97}, "fit": "5 cells of LaS(100) on 3 of NdB₆(111), with [001] along [10-1], in 88.4 Å² and 145 atoms; the film is strained by +3.3% and −0.6% in the plane and −0.4% along its normal", "values": {"work_of_separation_J_per_m2": 1.17, "shortest_distance_across_A": 2.68, "contact_potential_eV": -2.17}, "standard_errors": {}, "definitions": {"work_of_separation_J_per_m2": "The energy to part the interface into two relaxed slabs, with the film still strained.", "shortest_distance_across_A": "The shortest distance between an atom of the substrate and one of the film.", "contact_potential_eV": "The film's work function less the substrate's, on the bare faces that join."}, "search": ["the learned potential PET-MAD, with D3's dispersion, relaxed 32 placings, and has a work of separation of 1.09 J/m² for this one", "NdB₆ ends, before relaxing and in one cell of its face, in B₃, Nd at 0.5 Å, B₃ at 1.0 Å, B₃ at 2.4 Å", "LaS ends, before relaxing and in one cell of its face, in LaS, LaS at 2.9 Å", "the potential has no spin, and was given La in place of Nd"], "other_endings": [], "bonding": "shortest distance across 2.68 Å (La–B, the film's atom first); contacts within 1.17 times their covalent radii and 0.7 Å of both atoms' shortest: La–B 15.8 per nm² at 2.68–3.36 Å, S–Nd 3.4 per nm² at 3.21–3.50 Å, La–Nd 1.1 per nm² at 3.59 Å", "structure": {"cell_A": [[5.833, 0.0, 0.0], [-2.916, 15.153, 0.0], [0.0, 0.0, 35.84]], "symbols": "B B B Nd B B B B B B Nd B B B B B B Nd B B B B B B Nd B B B B B B Nd B B B B B B Nd B B B B B B Nd B B B B B B Nd B B B B B B Nd B B B B B B Nd B B B B B B Nd B B B B B B Nd B B B B B B Nd B B B B B B Nd B B B B B B Nd B B B La S La S La S La S La S La S La S La S La S La S La S La S La S La S La S La S La S La S La S La S", "substrate_atoms": 105, "positions_from_the_learned_potential_A": [[5.03, 0.46, 6.98], [2.92, 4.12, 6.98], [0.81, 0.46, 6.98], [-0.01, 3.37, 7.39], [3.78, 1.19, 7.72], [2.92, 2.67, 7.72], [2.06, 1.19, 7.72], [2.05, 2.19, 9.2], [2.92, 0.69, 9.2], [3.78, 2.18, 9.2], [2.92, 5.05, 9.75], [0.88, 2.86, 10.18], [-0.0, 4.38, 10.18], [4.95, 2.86, 10.18], [4.96, 3.87, 11.62], [0.0, 2.36, 11.62], [0.87, 3.87, 11.62], [2.92, 1.68, 12.14], [3.78, 4.55, 12.62], [0.01, 1.02, 12.62], [2.03, 4.54, 12.62], [4.99, 0.52, 14.07], [2.92, 4.04, 14.06], [0.92, 0.51, 14.05], [0.02, 3.37, 14.58], [3.84, 1.19, 15.07], [2.96, 2.69, 15.06], [2.11, 1.18, 15.04], [2.1, 2.19, 16.51], [2.97, 0.69, 16.55], [3.82, 2.19, 16.55], [-2.75, 15.14, 16.77], [0.84, 2.91, 17.22], [0.02, 4.34, 17.39], [5.07, 2.88, 17.36], [2.11, 5.51, 6.98], [0.0, 9.17, 6.98], [3.72, 5.52, 6.98], [2.91, 8.42, 7.39], [0.86, 6.24, 7.72], [0.0, 7.72, 7.72], [-0.86, 6.24, 7.72], [-0.87, 7.24, 9.2], [-0.0, 5.74, 9.2], [0.86, 7.24, 9.2], [0.0, 10.1, 9.75], [3.79, 7.91, 10.18], [2.91, 9.43, 10.18], [2.04, 7.91, 10.18], [2.04, 8.92, 11.62], [2.92, 7.41, 11.62], [3.79, 8.92, 11.62], [-0.0, 6.73, 12.14], [0.87, 9.59, 12.62], [2.9, 6.06, 12.62], [-0.88, 9.6, 12.61], [2.01, 5.55, 14.05], [-0.02, 9.09, 14.05], [3.76, 5.56, 14.05], [2.88, 8.42, 14.59], [0.81, 6.23, 15.03], [-0.06, 7.73, 15.03], [-0.92, 6.23, 15.02], [-0.96, 7.23, 16.48], [-0.07, 5.72, 16.49], [0.77, 7.23, 16.51], [2.79, 5.11, 16.83], [3.63, 7.93, 17.33], [2.84, 9.36, 17.19], [1.98, 7.99, 17.3], [-0.8, 10.57, 6.98], [2.92, 14.23, 6.98], [0.81, 10.57, 6.98], [-0.01, 13.47, 7.39], [-2.06, 11.29, 7.72], [2.92, 12.77, 7.72], [2.06, 11.29, 7.72], [2.05, 12.29, 9.2], [2.92, 10.79, 9.2], [-2.05, 12.29, 9.2], [-2.91, 15.15, 9.75], [0.88, 12.97, 10.18], [-0.0, 14.48, 10.18], [-0.88, 12.97, 10.18], [-0.87, 13.97, 11.62], [0.0, 12.46, 11.62], [0.87, 13.97, 11.62], [2.92, 11.79, 12.14], [-2.03, 14.66, 12.61], [-0.0, 11.11, 12.61], [2.05, 14.66, 12.62], [-0.89, 10.61, 14.03], [2.94, 14.15, 14.04], [0.86, 10.61, 14.05], [0.04, 13.46, 14.55], [-2.05, 11.29, 14.99], [2.92, 12.8, 15.01], [2.03, 11.31, 15.01], [2.09, 12.3, 16.48], [2.91, 10.8, 16.46], [-2.02, 12.27, 16.46], [-0.03, 10.06, 16.87], [0.87, 13.0, 17.32], [0.07, 14.39, 17.33], [-0.76, 12.98, 17.19], [1.89, 0.15, 28.62], [4.8, 0.14, 28.86], [4.81, 0.15, 25.83], [1.89, 0.15, 25.83], [1.77, 0.14, 22.97], [4.68, 0.13, 22.87], [4.43, 0.15, 19.96], [1.51, 0.22, 20.05], [1.89, 6.21, 28.62], [-1.03, 6.21, 28.86], [-1.02, 6.21, 25.83], [1.89, 6.21, 25.83], [1.96, 6.21, 22.91], [-0.94, 6.23, 22.78], [-0.56, 6.5, 19.2], [2.23, 6.08, 20.02], [4.8, 3.18, 28.62], [1.89, 3.18, 28.86], [1.89, 3.18, 25.83], [4.8, 3.18, 25.83], [4.7, 3.2, 22.98], [1.77, 3.19, 22.85], [1.51, 3.14, 19.83], [4.45, 3.03, 20.2], [1.89, 12.27, 28.62], [-1.03, 12.27, 28.86], [-1.02, 12.27, 25.83], [1.89, 12.27, 25.83], [1.9, 12.26, 22.97], [-1.01, 12.28, 22.85], [-0.98, 12.45, 19.84], [1.97, 12.26, 20.1], [-1.03, 9.24, 28.62], [1.89, 9.24, 28.86], [1.89, 9.24, 25.83], [-1.03, 9.24, 25.83], [-0.89, 9.25, 22.92], [2.03, 9.22, 22.86], [2.35, 9.19, 19.87], [-0.56, 9.44, 19.98]], "relaxed_positions_A": [[5.03, 0.46, 6.98], [2.92, 4.12, 6.98], [0.81, 0.46, 6.98], [-0.01, 3.37, 7.39], [3.78, 1.19, 7.72], [2.92, 2.67, 7.72], [2.06, 1.19, 7.72], [2.05, 2.19, 9.2], [2.92, 0.69, 9.2], [3.78, 2.18, 9.2], [2.92, 5.05, 9.75], [0.88, 2.86, 10.18], [-0.0, 4.38, 10.18], [4.95, 2.86, 10.18], [4.96, 3.87, 11.62], [0.0, 2.36, 11.62], [0.87, 3.87, 11.62], [2.92, 1.68, 12.14], [3.78, 4.54, 12.59], [0.01, 1.02, 12.59], [2.03, 4.53, 12.59], [4.99, 0.52, 14.04], [2.9, 4.03, 14.02], [0.92, 0.51, 14.01], [0.0, 3.39, 14.53], [3.84, 1.18, 15.04], [2.95, 2.7, 15.02], [2.1, 1.16, 14.99], [2.06, 2.18, 16.45], [2.96, 0.67, 16.48], [3.8, 2.2, 16.5], [-2.71, 15.15, 16.7], [0.8, 2.89, 17.18], [0.02, 4.33, 17.32], [5.03, 2.9, 17.33], [2.11, 5.51, 6.98], [0.0, 9.17, 6.98], [3.72, 5.52, 6.98], [2.91, 8.42, 7.39], [0.86, 6.24, 7.72], [0.0, 7.72, 7.72], [-0.86, 6.24, 7.72], [-0.87, 7.24, 9.2], [-0.0, 5.74, 9.2], [0.86, 7.24, 9.2], [0.0, 10.1, 9.75], [3.79, 7.91, 10.18], [2.91, 9.43, 10.18], [2.04, 7.91, 10.18], [2.04, 8.92, 11.62], [2.92, 7.41, 11.62], [3.79, 8.92, 11.62], [0.0, 6.73, 12.14], [0.88, 9.6, 12.59], [2.9, 6.06, 12.58], [-0.87, 9.59, 12.58], [2.01, 5.56, 14.01], [-0.02, 9.09, 14.02], [3.77, 5.56, 14.01], [2.9, 8.41, 14.54], [0.83, 6.23, 14.97], [-0.05, 7.74, 14.98], [-0.92, 6.22, 14.97], [-0.95, 7.22, 16.43], [-0.05, 5.7, 16.42], [0.8, 7.24, 16.43], [2.76, 5.14, 16.69], [3.65, 7.9, 17.3], [2.88, 9.35, 17.16], [2.01, 7.97, 17.21], [-0.8, 10.57, 6.98], [2.92, 14.23, 6.98], [0.81, 10.57, 6.98], [-0.01, 13.47, 7.39], [-2.06, 11.29, 7.72], [2.92, 12.77, 7.72], [2.06, 11.29, 7.72], [2.05, 12.29, 9.2], [2.92, 10.79, 9.2], [-2.05, 12.29, 9.2], [-2.91, 15.15, 9.75], [0.88, 12.97, 10.18], [-0.0, 14.48, 10.18], [-0.88, 12.97, 10.18], [-0.87, 13.97, 11.62], [0.0, 12.46, 11.62], [0.87, 13.97, 11.62], [2.92, 11.79, 12.14], [-2.03, 14.65, 12.59], [0.0, 11.11, 12.58], [2.04, 14.66, 12.6], [-0.89, 10.61, 14.0], [2.94, 14.14, 14.01], [0.87, 10.62, 14.02], [0.04, 13.47, 14.49], [-2.05, 11.27, 14.96], [2.93, 12.81, 14.98], [2.03, 11.31, 14.99], [2.1, 12.3, 16.46], [2.93, 10.78, 16.41], [-2.0, 12.27, 16.4], [-0.06, 9.99, 16.77], [0.9, 13.0, 17.31], [0.06, 14.4, 17.3], [-0.73, 12.98, 17.15], [1.92, 0.14, 28.53], [4.83, 0.14, 28.78], [4.84, 0.15, 25.75], [1.92, 0.14, 25.74], [1.8, 0.13, 22.86], [4.72, 0.14, 22.81], [4.48, 0.15, 19.93], [1.54, 0.19, 19.93], [1.92, 6.2, 28.53], [-1.0, 6.2, 28.78], [-1.0, 6.21, 25.75], [1.92, 6.2, 25.74], [1.99, 6.2, 22.83], [-0.92, 6.22, 22.66], [-0.7, 6.31, 19.3], [2.17, 6.04, 19.92], [4.83, 3.17, 28.53], [1.92, 3.17, 28.78], [1.92, 3.18, 25.75], [4.83, 3.17, 25.74], [4.74, 3.2, 22.92], [1.81, 3.17, 22.76], [1.61, 3.11, 19.75], [4.53, 3.1, 20.13], [1.92, 12.26, 28.53], [-1.0, 12.26, 28.78], [-1.0, 12.27, 25.75], [1.92, 12.27, 25.74], [1.91, 12.25, 22.89], [-1.0, 12.26, 22.75], [-0.98, 12.43, 19.77], [1.96, 12.24, 20.03], [-1.0, 9.23, 28.53], [1.92, 9.23, 28.78], [1.92, 9.24, 25.75], [-1.0, 9.24, 25.74], [-0.86, 9.24, 22.84], [2.05, 9.22, 22.79], [2.35, 9.11, 19.82], [-0.55, 9.37, 19.88]], "largest_force_eV_per_A": 0.039}, "run_times": ["structure search with the learned potential PET-MAD and D3 (145 atoms): 416 s on 16 vCPUs (AMD EPYC).", "r²SCAN+rVV10 relaxation of a slab in our DFT code, 3 runs (40 to 145 atoms): 100 to 378 s each on 16 vCPUs (Intel Xeon).", "r²SCAN+rVV10 single point of a slab in our DFT code, 3 runs (40 to 145 atoms): 50 to 155 s each on 16 vCPUs (Intel Xeon)."]}